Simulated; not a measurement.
{"step": "Rh(CH2CHCH2)(CO)2* → Rh(CH2CHCH2)(CO)* + CO*", "covered_by": "CH2CHCH2*, 6 in the cell, or 3.8 a nm²", "face": "MnP-type RhSi(011)", "about": "Part of a network of reactions for the thermal atomic layer deposition of RhSi on itself. The slab was cut from the crystal at rev-vdW-DF2's lattice (a = 5.570, b = 3.107, c = 6.393 Å), and is 7.0 Å thick, with its lowest 50% of atoms held and Si outermost. In rev-vdW-DF2 it had the lowest surface energy of 38 endings of 9 low-index faces that aren't polar, each in its smallest cell, at chemical potentials midway between those of the film's equilibria with its two neighbouring solids. In rev-vdW-DF2's tests of this slab with Cl, CO and an adatom, a finer k-mesh than the energies' moved an energy of adsorption by up to 0.02 eV (1.2%), and more held layers by 0.05 eV (3.8%), where the percentages are of those energies' mean size. The film is taken to be this form of the crystal, though it may grow in another, or be amorphous.", "method": "Plane-wave PAW DFT in our DFT code. rev-vdW-DF2 made the structures and vibrations, from starts that learned potentials proposed, and r²SCAN+rVV10, optB88-vdW and RPBE are single points on those structures. optB88-vdW is close kin to rev-vdW-DF2, so their agreement shows little. RPBE has no dispersion, so it binds large fragments too weakly, to the slab and to each other. A star marks what is adsorbed. Energies are electronic, with no zero-point energy unless they say so. PET-MAD ran with D3 dispersion. The slab is Rh48Si48, with its lowest 48 atoms held, in a cell of 1.58 nm² by 25 Å, with a dipole correction. Its k-mesh is 2×2 shifted for structures and 2×2 shifted for energies, which are extrapolated from a Gaussian smearing of 0.2 eV. Each energy had a search for lower electronic states. rev-vdW-DF2's also tested for a magnet, and the other methods have spin only where it found one. In a bond or a structure the slab's atoms are marked (s) and the layer's (l), and z is from the slab's highest atom under the layer alone. Atoms count as bonded within 1.22 times the sum of their covalent radii plus 0.1 Å, and hollows of different stacking aren't told apart. Wavenumbers are with the slab held still, so by the reduced mass the stretch of a bond to one of its atoms is too low, by up to about half where that atom is much the lighter. The layer is held still too, so the stretch of a heavy atom's bond to one of its light atoms can be several times too low. The layer's copies are spectators, and whatever the equation names is added to them. Every structure has that same count, which stay whole on the slab but are arranged anew, and its energy is taken against the layer alone, as its own search arranged it, which needn't be the lowest way. What is added can squeeze the spectators into the rest of a small cell, which can cost more than on a wide face at this coverage. Only a metal atom that is added, bare or in a complex, may bond to spectators, and not if one of its ligands is their like. Any other bond to one counts as another species, and so as another step. Whether such a layer would form, or last at a process's temperature, isn't tested here. Each reactant and product is at its lowest found, in a cell of its own with the whole layer. But Rh(CH2CHCH2)(CO)2* was sought by landing the free molecule, so a lower form may lie behind a barrier. A path may pass through such a form, and the values still count from the given one.", "the_layer_alone_in_rev-vdW-DF2": {"copies_by_their_bonds": {"C to 1 Rh (×2); C to 1 Si": 3, "C to 1 Si": 2, "C to 1 Rh; C to 1 Si (×2)": 1}}, "search": "The learned potential PET-MAD began 18 scans and 40 guesses with the bonds half made, tried tops in 96 further arrangements of the spectators, and refined the lowest. DFT tried 2 of its lowest paths, and a lower one may exist. Moves between sites, of the spectators too, are taken to be faster than the step.", "known_errors": ["Against 15 barriers of small molecules on Ru, Rh, Ir and NiAl, derived from measurements (three are those of functionals that match molecular beams, one of them RPBE), the mean absolute error was 0.41 eV (46% of the mean size) in rev-vdW-DF2, 0.50 (55%) in r²SCAN+rVV10, 0.35 (39%) in optB88-vdW and 0.16 (18%) in RPBE. On average rev-vdW-DF2 put the 7 from the gas 0.56 eV (77%) too low, the 5 splittings on the surface 0.29 eV (31%) too low and the 3 recombinations 0.28 eV (22%) too high. In rev-vdW-DF2, 29 differences between them of over 0.2 eV (0.87 on average) were 58% off, and 86% had the right sign. So rev-vdW-DF2 missed our pass mark (0.2 eV and 25%, with differences under 50% off and 85% right in sign). RPBE met it. Trends between faces are barely tested. No measured case had a halogen, a precursor or a large ligand, or was on Mo or a silicide.", "In all 26 whole reactions that were checked against tabulated enthalpies (of metal halides, carbonyls and RuO₄), all four methods put the way from the gaseous precursor to the film too far uphill, by a mean 1.6 to 1.9 eV a molecule (47% to 57% of the mean size). Their spread doesn't show this error, and how it's shared among the steps is unknown.", "That check is of clean faces. Among spectators only two values were checked, water's binding among O on Ru and CO's barrier to burning among O on Rh (with 0.44 of a layer, against the measured 0.5), and the mean absolute error was 0.18 eV (20% of the mean size) in rev-vdW-DF2, 0.33 (37%) in r²SCAN+rVV10, 0.18 (21%) in optB88-vdW and 0.27 (30%) in RPBE. These are too few for a pass.", "A lower arrangement may exist. A fragment that is no step's reactant has seldom had such a start.", "Of 161 random states and tops on covered faces, a search twice as long from another seed found one lower by over 0.1 eV for 29 (18%), by 1.12 eV at most, and only a higher one for 25. It found one for 1 of the 2 that had none.", "In 14 random cases with no spin in the narrower cells, VASP's r²SCAN+rVV10 gave the saddles' heights over their two ends within 0.008 eV of this program's on average (1.0% of their mean size), and 0.04 eV at worst."], "outcome": "The top is a saddle that was converged on DFT's forces, with a negative curvature along its mode. DFT relaxations from its two sides gave the structures before and after it. Those could stop at 0.05 eV/Å, so either may be a shelf and no true minimum.", "top_above_the_reactants_eV": {"covered": {"rev-vdW-DF2": 0.32, "r²SCAN+rVV10": 0.44, "optB88-vdW": 0.34, "RPBE": 0.24, "range": "0.20 eV, 60% of their mean size (0.12 eV without RPBE)"}, "clean": {"rev-vdW-DF2": 0.5, "r²SCAN+rVV10": 0.57, "optB88-vdW": 0.42, "RPBE": 0.41}}, "top_above_the_free_molecule_eV": {"covered": {"rev-vdW-DF2": -1.39, "r²SCAN+rVV10": -1.69, "optB88-vdW": -1.28, "RPBE": 1.36, "range": "3.05 eV, 213% of their mean size (0.41 eV without RPBE)", "signs": "differ, but only by RPBE's"}, "clean": {"rev-vdW-DF2": -2.33, "r²SCAN+rVV10": -2.58, "optB88-vdW": -2.31, "RPBE": -0.63}}, "rise_of_the_top_from_the_clean_face_eV": {"rev-vdW-DF2": 0.93, "r²SCAN+rVV10": 0.89, "optB88-vdW": 1.03, "RPBE": 1.99, "range": "1.10 eV, 91% of their mean size (0.14 eV without RPBE)", "signs": "agree"}, "rates": {"about": "By transition-state theory, at kT/h over the highest in free energy of the top and the two sides, with no tunnelling, diffusion or count of equivalent paths. Where two fragments meet, a constant is per site, and is to be multiplied by both coverages. The adsorbate's atoms vibrate harmonically on a rigid slab, with imaginary modes and those under 50 cm⁻¹ raised to that, which understates the entropy of what is loosely bound. They leave out the layer's own vibrations and the entropy of its arrangements. The products apart have no energy here, so no rise to them is counted.", "°C": [200, 300, 400], "forward": {"rev-vdW-DF2_zero_point_change_to_the_top_eV": -0.08, "rev-vdW-DF2_prefactor_over_the_top_at_300_°C_per_s": "3.8e+13", "log10_rate_constant_per_s": {"rev-vdW-DF2": [10.9, 11.5, 11.9], "r²SCAN+rVV10": [9.7, 10.5, 11.0], "optB88-vdW": [10.7, 11.3, 11.7], "RPBE": [11.8, 12.2, 12.5], "range": [2.1, 1.7, 1.5], "range_without_RPBE": [1.2, 1.0, 0.9]}}, "from_the_gas": {"about": "Of an ideal gas that is trapped at every collision, and then either leaves or takes this step, on 15 sites a nm². It assumes a free way to where the path begins, which may be a ready hole in the layer, so the real chance may be orders of magnitude lower.", "collisions_per_site_and_s_at_10_Pa": [5700.0, 5200.0, 4800.0], "log10_chance_per_collision_if_the_way_in_is_free": {"rev-vdW-DF2": [0.0, 0.0, 0.0], "r²SCAN+rVV10": [0.0, 0.0, 0.0], "optB88-vdW": [0.0, 0.0, 0.0], "RPBE": [-22.3, -19.7, -17.8], "range": [22.3, 19.7, 17.8], "range_without_RPBE": [0.0, 0.0, 0.0]}}}, "in_rev-vdW-DF2": {"apart": {"Rh(CH2CHCH2)(CO)2*": "Rh to 4 Rh and 2 Si; C to 1 Si; C to 1 Rh (×2)"}, "along_the_path": {"before": {"eV_against_the_top_on_the_structures_mesh": -0.3, "parting_Rh1–C12_Å": 2.09, "bonded": "Rh to 4 Rh and 2 Si; C to 1 Si; C to 2 Rh; C to 1 Rh"}, "top": {"eV_against_the_top_on_the_structures_mesh": 0.0, "parting_Rh1–C12_Å": 3.46, "bonded": "Rh to 4 Rh and 2 Si; C to 1 Si; C to 1 Rh; C to 2 Rh"}, "after": {"eV_against_the_top_on_the_structures_mesh": -0.05, "parting_Rh1–C12_Å": 3.75, "bonded": "Rh to 4 Rh and 2 Si; C to 1 Si; C to 1 Rh; C to 2 Rh"}}, "at_the_top": {"bonds_to_the_slab_Å": {"Rh1–Si(s)": [2.41, 2.41], "Rh1–Rh(s)": [2.73, 2.73, 2.81, 2.96], "C2–Si(s)": [1.96], "C10–Rh(s)": [2.19], "C12–Rh(s)": [1.95, 2.39]}, "own_bonds_Å": {"Rh1–C5": 2.31, "C2–C5": 1.5, "Rh1–C7": 2.25, "C5–C7": 1.39, "Rh1–C10": 1.92, "C10–O11": 1.19, "C12–O13": 1.18}, "bader_charge_e": -1.47, "bader_charges_e": {"Rh1": -0.13, "C2": -0.59, "C5": -0.08, "C7": -0.1, "C10": 0.77, "O11": -1.15, "C12": 0.8, "O13": -1.13}, "work_function_eV": {"the_layer_alone": 4.11, "with_it": 4.27}, "wavenumbers_cm-1": "122i 94 114 142 150 160 169 179 209 222 232 310 355 363 369 382 402 411 497 547 675 703 882 894 919 1013 1087 1182 1247 1365 1393 1492 1733 1817 2894 2987 3032 3099 3124", "to_the_nearest_spectators_Å": ["O11–H(l) 2.18", "C2–H(l) 2.32", "H4–H(l) 2.36"], "structure_Å": "Rh1 0.00 0.00 0.68; C2 2.27 -1.75 1.96; H3 2.75 -0.88 2.43; H4 2.63 -2.66 2.48; C5 0.78 -1.64 2.12; H6 0.21 -2.54 1.87; C7 0.11 -0.65 2.83; H8 0.65 0.12 3.37; H9 -0.92 -0.86 3.15; C10 0.92 1.63 1.13; O11 1.42 2.26 2.01; C12 -2.28 -2.59 0.78; O13 -2.11 -3.12 1.82; Si(s) -0.15 -0.04 -1.72; Rh(s) 0.20 2.26 -0.84; Rh(s) 0.63 -2.22 -1.17; Rh(s) -2.11 -1.29 -0.66; Rh(s) 2.26 0.42 -0.81; Si(s) -2.06 1.21 0.38; Si(s) 2.68 -1.80 0.05; Rh(s) -3.65 -3.59 -0.92; H(l) 2.00 4.32 1.64; H(l) 4.57 -1.48 1.90; H(l) 4.50 -3.39 1.25"}}, "notes": ["On the clean face, the Rh–C distance is already 2.80 Å in the minimum before the saddle, which is past what counts as a bond.", "In RPBE the reactant lies above the free molecule at this structure, so barriers and rates from that state mean little there."], "doubts": ["The barrier to getting through the layer from the gas has no estimate here, and may be what limits this step."], "run_times": ["a search for a fragment's layers with the learned potential PET-MAD (208 atoms): 9,397 s on 16 vCPUs (AMD EPYC).", "anneals by molecular dynamics, and relaxations with a learned potential, and not DFT (144 atoms): 62 s on one shared H100.", "relaxations with a learned potential, and not DFT (144 atoms): 2 s on one shared H100.", "rev-vdW-DF2 relaxation of a slab in our DFT code, 5 runs (144 atoms): 214 to 1,613 s each on 16 vCPUs (AMD EPYC, Intel Xeon).", "rev-vdW-DF2 single point on a slab in our DFT code, with a search for lower electronic states, 3 runs (144 to 157 atoms): 33 to 567 s each on 16 vCPUs (AMD EPYC, Intel Xeon).", "a search for a fragment's poses with the learned potential PET-MAD (109 atoms): 1,769 s on 16 vCPUs (AMD EPYC).", "a search for a step's saddles with the learned potential PET-MAD, 2 runs (109 to 157 atoms): 2,290 to 3,693 s each on 16 vCPUs (AMD EPYC, Intel Xeon).", "a search for a fragment's poses among spectators with the learned potential PET-MAD (157 atoms): 2,795 s on 16 vCPUs (AMD EPYC).", "rev-vdW-DF2 search for a saddle and its ends in our DFT code, with the learned potential PET-MAD choosing the steps (157 atoms): 4,057 s on 16 vCPUs (Intel Xeon).", "r²SCAN+rVV10 single point on a slab in our DFT code, with a search for lower electronic states, 2 runs (144 to 157 atoms): 297 to 370 s each on 16 vCPUs (AMD EPYC, Intel Xeon).", "optB88-vdW single point on a slab in our DFT code, with a search for lower electronic states, 2 runs (144 to 157 atoms): 72 to 98 s each on 16 vCPUs (AMD EPYC, Intel Xeon).", "RPBE single point on a slab in our DFT code, with a search for lower electronic states, 2 runs (144 to 157 atoms): 48 to 59 s each on 16 vCPUs (AMD EPYC).", "rev-vdW-DF2 force constants of an adsorbate by finite differences in our DFT code, 3 runs (157 atoms): 861 to 2,241 s each on 16 vCPUs (Intel Xeon)."]}